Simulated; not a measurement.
{"formula": "RuGe4P4", "space_group": "P1", "property": "spin–orbit splittings at the band edges", "method": {"name": "r²SCAN with spin–orbit coupling", "program": "dft", "known_error": "In our tests on 11 semiconductors with no atom heavier than tellurium, r²SCAN's split-off energies were typically 5% under the measured ones (in Carrier and Wei, arXiv:cond-mat/0403409), while its gaps are usually too narrow, and its spin splittings have had only one test against measurement (Sakano et al., arXiv:1205.3005)."}, "notes": ["The bands, and so the gap, were made self-consistent with spin–orbit coupling, with no atom moved.", "Coordinates of k are in the reciprocal axes of the conventional cell.", "The remaining notes are on the crystal's structure and ground state.", "The gap in r²SCAN is typically 20 to 30% too narrow, by our tests."], "structure": {"cell": {"a": 5.081, "b": 5.783, "c": 6.339, "alpha": 85.69, "beta": 68.44, "gamma": 70.76}, "sites": [["Ru", "1a", 0, 0, 0], ["Ge", "1a", 0.2368, 0.3325, 0.4289], ["Ge", "1a", 0.3567, 0.5804, 0.881], ["Ge", "1a", 0.6673, 0.7642, 0.224], ["Ge", "1a", 0.8401, 0.9642, 0.6855], ["P", "1a", 0.1535, 0.0059, 0.3098], ["P", "1a", 0.3295, 0.2116, 0.7631], ["P", "1a", 0.6307, 0.3915, 0.1179], ["P", "1a", 0.7639, 0.6296, 0.562]], "relaxed_in": "r²SCAN", "starting_structure": "a calculated one from the Alexandria database"}, "values": {"r²SCAN_gap_without_the_coupling_eV": 1.27, "r²SCAN_gap_with_the_coupling_eV": 1.26, "valence_top_at": "Γ", "conduction_bottom_at": "zone-boundary point k = (0.5, 0, 0.5)", "valence_spin_splitting_meV": 0, "valence_spin_splitting_coefficient_α_eV_Å": 0.06, "conduction_spin_splitting_meV": 0, "conduction_spin_splitting_coefficient_α_eV_Å": 0.11}, "ground_state": {"method": "r²SCAN", "program": "dft", "energy_above_hull_meV_per_atom": 34, "magnetic_order": "none"}, "notes_on_the_results": {"notes": ["Without the coupling, neither edge is a threefold level that lies clear of the other bands, so no split-off energy is given.", "Spins at the valence edge: the band's two branches lie within 1 meV of each other. Near Γ they part by 2αk, with a linear coefficient α of 0.06 eV Å roughly along [1 1 −3], under 0.05 roughly along [3 2 0], and next to nothing at right angles to both. The spins mix Rashba's pattern with Dresselhaus's. Their component along any one axis makes up at most 80% of their squared length, with each direction of k weighted by its splitting squared. Rashba's pattern makes up 65% of the spins' squared length, with the same weights.", "Spins at the conduction edge: the band's two branches lie within 1 meV of each other. Near the zone-boundary point k = (0.5, 0, 0.5) they part by 2αk, with a linear coefficient α of 0.11 eV Å roughly along [3 1 0], under 0.05 roughly along [3 −3 −1], and next to nothing at right angles to both. The spins mix Rashba's pattern with a radial one. Their component along any one axis makes up at most 82% of their squared length, with each direction of k weighted by its splitting squared. Rashba's pattern makes up 52% of the spins' squared length, with the same weights."]}, "run_times": {"this_property": ["r²SCAN+SOC single point with band energies (9 atoms, 75 k-points, with a search for the band edges over many further k-points): 28 s on 16 vCPUs (AMD EPYC)."]}}